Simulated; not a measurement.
{"formula": "LiTbSe2", "space_group": "R-3m", "property": "point defect", "of": {"defect": "Br on Se's site"}, "method": {"name": "r²SCAN supercell at one k-point, searched from several starting structures in PBEsol, corrected for its size, and set against HSE06's band edges", "program": "VASP 6.6.1, with our DFT code for the band edges and the permittivity, and pydefect 0.10.1 for the correction"}, "notes": ["Charges from +1 to −1 were calculated, in a supercell of 48 atoms whose images lie 10.7 Å apart. There, at one mean-value k-point, away from Γ, VASP relaxed eight defect structures with PBEsol, and then, with r²SCAN, the best at each charge that the defect held. A relaxation stops, often at its first step in the second functional, once it is predicted to gain under 4 meV more in the first or 8 meV in the second, and that gain is counted. One that runs out of steps may have up to 50 meV left. The size correction (after Kumagai and Oba) uses a static permittivity of 17 to 21 by axis.", "Aligned by the mean electrostatic potential, HSE06's valence-band top lies 0.28 eV below r²SCAN's, and its conduction-band bottom 0.09 eV above r²SCAN's, whose gap is 1.94 eV with the supercell's settings. The 4f electrons of Tb are held in the core, so any band edge, level or trapping that they would bring is left out. Unless it is said below, a deep level stays put while those edges move, so its depth changes by that edge's shift.", "Only the nearest neighbours are listed, so longer bonds may be left out.", "The remaining notes are on the crystal's structure and ground state.", "Tb is calculated as trivalent, with its 4f electrons held in the core, so their moment and levels are left out. Its PAW file is pslibrary's, regenerated with an added f projector that was set by agreement with VASP.", "The gap in r²SCAN is typically 20 to 30% too narrow, by our tests."], "caution": "Some of these results are doubtful; see the notes after them.", "structure": {"cell": {"a": 4.074, "c": 19.484}, "sites": [["Li", "3a", 0, 0, 0], ["Tb", "3b", 0, 0, 0.5], ["Se", "6c", 0, 0, 0.2507]], "relaxed_in": "r²SCAN", "starting_structure": "a calculated one from the Materials Project"}, "values": {"host_band_gap_eV": 2.31, "stable_charges": [1, 0], "further_charges_may_be_stable": true, "transition_levels": [{"charges": "+1/0", "above_valence_band_eV": 2.29, "below_conduction_band_eV": 0.02, "kind": "shallow donor"}], "formation_energy_with_fermi_level_at_valence_band_top_eV": {"+1": -1.66, "0": 0.63}, "formation_energy_with_fermi_level_in_mid_gap_eV": -0.51, "growth_for_these_energies": {"favours_the_defect": "most", "chemical_potentials_from_elements_at_0_K_eV": {"Br": -2.69, "Se": -2.85}, "in_equilibrium_with": ["solid LiBr from the Materials Project", "solid Li₃Tb₅Se₈ from Alexandria"]}}, "ground_state": {"method": "r²SCAN", "program": "our DFT code", "energy_above_hull_meV_per_atom": 0, "magnetic_order_without_4f_moments": "none"}, "notes_on_the_results": {"notes": ["The level (+1/0) is shallow: no deeper state of its electron was found by a search that began in PBEsol, and a hydrogen-like model with a calculated band mass of 0.43 free-electron masses binds it by roughly 0.016 eV.", "At a charge of +1, it has 3 Tb at 2.99 Å and 3 Li at 3.11 Å, where Se had 3 Li at 2.85 Å and 3 Tb at 2.87 Å.", "At a charge of −1 the extra electrons spread widely from each of the search's usual starting structures that settled in PBEsol, whose conduction band lies too low. So three distorted starting structures were relaxed again at a k-point where that band lies 0.28 eV higher. None gave a settled structure with those electrons localised in the gap. A DX centre isn't ruled out.", "Br₂ is taken as no richer than at 1000 K and 1 bar, and all else is at 0 K. With the Fermi level less than 1.66 eV above the valence-band top its energy is below zero, so it would form until it had pushed the Fermi level back.", "The remaining notes are on the crystal's structure and ground state.", "Learned potentials relaxed some other structures of this formula and put them higher, and DFT didn't calculate them, so one may still be lower."], "on_the_method": {"known_error": "Twenty donors' levels were 0.15 eV from measured ones on average, but the seven deeper than 0.1 eV were 0.4 off and the worst 1.4; formation energies were 0.5 eV off for Schottky and Frenkel pairs, nearly all in halides, and a like calculation of neutral oxygen vacancies was 0.8 eV off."}}, "run_times": {"this_property": ["Our DFT code, r²SCAN single point (4 atoms, 108 k-points): 7 s on 4 vCPUs (AMD EPYC).", "Our DFT code, HSE06 single point with band energies (4 atoms, 108 k-points, bands at 1 k-point): 25 s on 16 vCPUs (AMD EPYC).", "Our DFT code, r²SCAN single point with band energies (4 atoms, 196 k-points, bands at 4 k-points): 8 s on 4 vCPUs (AMD EPYC).", "Our DFT code, r²SCAN DFPT Γ-point phonons, permittivity and Born charges with their ground state (4 atoms, 108 k-points, 864-point k-mesh for the field's response in a reduced basis, 1,176-point k-mesh for the sum of the electric susceptibility): 3.1 min on 4 vCPUs (Intel Xeon 6975P-C).", "Our DFT code, r²SCAN DFPT Γ-point phonons with their ground state (4 atoms, 392 k-points): 1.7 min on 4 vCPUs (Intel Xeon 6975P-C).", "pydefect, finite-size charge corrections, 7 runs: 2 s each on 4 vCPUs (Intel Xeon), summing to 14 s.", "Its runs, timed or not, include those on the perfect crystal, and any on an element, but not those behind its hull of competing phases."]}}